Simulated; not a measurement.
{"formula": "Sc2BC2", "space_group": "I4/mmm", "property": "surface energy and work function", "of": {"face": "(1 0 1)", "termination": "Sc, with C at 0.66 Å beneath it as cut"}, "method": {"name": "r²SCAN on a slab", "program": "dft", "known_error": "In our r²SCAN tests, work functions were 0.2 eV too low on average and up to 0.7 (37 faces of 16 crystals), and five elements' mean surface energies within 21% of measurement; compounds' are untested."}, "notes": ["Those differ slightly, which adds to the error of any difference between the runs, and can by itself fail a check.", "The surface stress is rough: in our test on one face of a metal, it went from 0.8 to 1.9 N/m with the mesh and the thickness.", "The cut breaks 26.9 Sc–Sc (3.14 to 3.33 Å) and 21.5 Sc–C (2.36 Å) bonds per nm², besides 21.5 Sc–B (2.86 Å) contacts, for the two new faces together.", "The slab is bare and stoichiometric. A learned potential (PET-OMat) chose its cut and starting positions, from which r²SCAN relaxed it. A reconstruction may have been missed, and no other thickness was tried."], "values": {"surface_energy_J_per_m2": 2.41, "work_function_eV": 2.66, "tensile_surface_stress_averaged_over_directions_N_per_m": 0.2, "outer_atoms_move_out_from_slab_middle_A": {"Sc": -0.18}}, "structure": {"cell": {"a": 3.334, "c": 10.655}, "sites": [["Sc", "4e", 0, 0, 0.3476], ["B", "2a", 0, 0, 0], ["C", "4e", 0, 0, 0.1386]], "relaxed_in": "r²SCAN", "starting_structure": "a calculated one from the Materials Project", "slab": {"atoms": 25, "thickness_A": 15.9, "surface_cell": {"a": 3.33, "b": 5.83, "gamma": 106.6}}}, "ground_state": {"method": "r²SCAN", "program": "dft", "energy_above_hull_meV_per_atom": 0, "magnetic_order": "none"}, "run_times": {"this_property": ["The learned potential PET-OMat, first guess at the structure, which DFT may not use (5 atoms): 7 s on 4 vCPUs (Intel Xeon).", "The learned potential PET-OMat, screening and relaxations of candidate slabs, 3 runs (at most 112 atoms): from 34 s (1 face) to 4.7 min (13 faces) on 16 vCPUs (Intel Xeon), summing to 6.3 min.", "r²SCAN relaxation in a fixed cell, 3 runs (cell with vacuum, 5 steps): from 8 s (15 atoms, 121 k-points) to 24 s (25 atoms, 121 k-points) on 16 vCPUs (AMD EPYC), summing to 49 s.", "r²SCAN single point (30 atoms, 144 k-points, cell with vacuum): 44 s on 16 vCPUs (AMD EPYC).", "r²SCAN single point, 4 runs: from 25 s (15 atoms, 289 k-points, cell with vacuum) to 51 s (5 atoms, 3,570 k-points) on 4 vCPUs (AMD EPYC), summing to 2.3 min.", "r²SCAN single point (25 atoms, 170 k-points, cell with vacuum): 46 s on 16 vCPUs (AMD EPYC).", "Together these used 2.5 vCPU-hours.", "These runs were for 3 cuts of its faces together."]}}